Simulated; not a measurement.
{"formula": "CaMnP2O7", "space_group": "P-1", "property": "lattice thermal conductivity", "of": {"temperature_K": 600}, "method": {"name": "the phonons' Boltzmann equation with three-phonon, four-phonon and isotope scattering but none by spins, and wave-like tunnelling between branches, on forces from r²SCAN+U", "program": "The DFT code, phono3py 4.13 and FourPhonon 1.3, with our own scripts for the force constants", "known_error": "In our test of r²SCAN near 300 K on 7 crystals with such strongly damped phonons, it was typically a factor of 1.4 from the measured value, and mostly too low. None of those was a metal or a magnet, or held hydrogen."}, "notes": ["The conductivity is a mean over directions, for the perfect lattice as it is at 0 K, whether or not that survives to this temperature.", "The force constants were fitted to the forces in 70 randomly displaced supercells, with Born charges found by perturbation theory with PBEsol+U, on the crystal as relaxed in that, with a U of 3.9 eV on Mn.", "The forces are those of the antiferromagnetic state that was calculated, at 0 K. Heat that the spins carry is left out, and so is their scattering of phonons. That scattering would lower the lattice's part, above all where the spins are disordered. In our test at 300 K, MnF₂, MnO and MnTe, and NiO and Fe₂O₃ with a U, came out at 0.7 to 1.4 times their measured conductivities, but Cr₂O₃ at 3.4 times.", "The strongest bonds set the cubic forces' share, which says little of a loosely held atom.", "The carriers' medians are weighted by the heat that each mode carries, and that of the free path needn't be the product of the other two. These medians follow whichever modes still carry the heat, so more scattering can raise them.", "Branches are counted from the lowest at each wavevector.", "The phonons' mesh has 343 wavevectors, and a listed mode's share of the heat is that of all its equivalent wavevectors together. The modes nearest Γ also stand for the longer waves that the mesh misses, so their shares, and those of the lowest frequencies, depend on the mesh. The four-phonon rates are sampled at random, so the lifetime and share of a mode that is scattered mostly that way can be far off.", "Tunnelling between branches is in the conductivity, and is left out of the shares of the heat and of the medians.", "The grains' walls are taken to scatter every phonon. The values by axis within one grain have the bulk crystal's tunnelling.", "An element's sites are numbered in the order in which the structure lists them.", "The heat capacity and the diffusivity too are the vibrations' alone.", "Wavevectors q are in the reciprocal axes of the conventional cell.", "The remaining notes are on the crystal's structure and ground state.", "In our tests on oxides of divalent Mn or Ni, the gap in r²SCAN with a U was mostly too narrow, by up to 1.8 eV.", "r²SCAN+U can choose the wrong magnetic order, or give one to a crystal that really has none."], "caution": "Some of these results are doubtful; see the notes after them.", "structure": {"cell": {"a": 6.548, "b": 6.644, "c": 6.606, "alpha": 65.94, "beta": 83.15, "gamma": 87.22}, "sites": [["Ca", "2i", 0.1298, 0.3147, 0.2358], ["Mn", "2i", 0.3497, 0.7332, 0.3951], ["P", "2i", 0.1459, 0.2405, 0.7357], ["P", "2i", 0.3675, 0.8183, 0.864], ["O", "2i", 0.0199, 0.8087, 0.3822], ["O", "2i", 0.0672, 0.3573, 0.8821], ["O", "2i", 0.2366, 0.0162, 0.9017], ["O", "2i", 0.2537, 0.7588, 0.7098], ["O", "2i", 0.322, 0.3612, 0.5554], ["O", "2i", 0.3673, 0.6439, 0.1006], ["O", "2i", 0.4192, 0.0862, 0.2425]], "relaxed_in": "r²SCAN+U (U = 1.7 eV on Mn)", "starting_structure": "a measured one from the Crystallography Open Database"}, "values": {"conductivity_W_per_m_K": 1.6, "conductivity_by_axis_W_per_m_K": {"a": 1.6, "b": 1.4, "c": 1.7}, "principal_conductivities_W_per_m_K": [1.3, 1.7, 1.7], "isotopically_pure_conductivity_W_per_m_K": 1.6, "conductivity_in_100_nm_grains_W_per_m_K": 1.5, "conductivity_by_axis_within_one_100_nm_grain_W_per_m_K": {"a": 1.5, "b": 1.3, "c": 1.6}, "frequency_below_which_heat_is_carried_in_100_nm_grains_cm-1": {"50%": 82, "90%": 559}, "percent_of_heat_by_the_lowest_three_branches_in_100_nm_grains": 55, "lattice_thermal_diffusivity_mm2_per_s": 0.51, "isochoric_heat_capacity_MJ_per_m3_K": 3.03, "heat_carriers": {"median_free_path_nm": 2.4, "median_speed_km_per_s": 2.8, "median_lifetime_ps": 0.93, "percent_of_heat_capacity_that_carries_half_the_heat": 1.3}, "frequency_below_which_heat_is_carried_cm-1": {"50%": 75, "90%": 549}, "percent_of_heat_by_frequency_cm-1": {"0 to 200": 79, "200 to 400": 9, "400 to 600": 4, "600 to 800": 0, "800 to 1000": 1, "1000 to 1200": 6, "over 1200": 1}, "percent_of_heat_by_branch": {"1": 20, "2": 24, "3": 14, "4": 3, "5": 3, "6": 3, "7 to 66": 34}, "modes_that_carry_the_most_heat": [{"branch": 1, "at": "q = (1/7, 0, 0)", "equivalent_wavevectors": 2, "frequency_cm-1": 24, "speed_km_per_s": 3.3, "lifetime_ps": 13, "percent_of_heat": 2.9}, {"branch": 2, "at": "q = (0, 1/7, 1/7)", "equivalent_wavevectors": 2, "frequency_cm-1": 36, "speed_km_per_s": 4.5, "lifetime_ps": 5.8, "percent_of_heat": 2.4}, {"branch": 3, "at": "q = (0, 0, 1/7)", "equivalent_wavevectors": 2, "frequency_cm-1": 55, "speed_km_per_s": 6.7, "lifetime_ps": 2.6, "percent_of_heat": 2.3}, {"branch": 2, "at": "q = (1/7, 0, 0)", "equivalent_wavevectors": 2, "frequency_cm-1": 29, "speed_km_per_s": 3.9, "lifetime_ps": 6.3, "percent_of_heat": 1.9}, {"branch": 3, "at": "q = (1/7, 0, 0)", "equivalent_wavevectors": 2, "frequency_cm-1": 50, "speed_km_per_s": 6.6, "lifetime_ps": 2.0, "percent_of_heat": 1.7}, {"branch": 1, "at": "q = (0, 0, 1/7)", "equivalent_wavevectors": 2, "frequency_cm-1": 24, "speed_km_per_s": 3.0, "lifetime_ps": 9.2, "percent_of_heat": 1.7}, {"branch": 2, "at": "q = (0, 0, 1/7)", "equivalent_wavevectors": 2, "frequency_cm-1": 31, "speed_km_per_s": 3.9, "lifetime_ps": 5.4, "percent_of_heat": 1.6}, {"branch": 3, "at": "q = (0, 1/7, 0)", "equivalent_wavevectors": 2, "frequency_cm-1": 40, "speed_km_per_s": 5.1, "lifetime_ps": 2.8, "percent_of_heat": 1.4}], "heat_capacity_weighted_anharmonic_linewidth_percent_of_frequency": 5.9, "cubic_forces_at_classical_thermal_displacements_percent_of_harmonic": 18, "four_phonon_percent_of_heat_carrying_phonons_scattering": 23, "tunnelling_percent_of_conductivity": 45}, "ground_state": {"method": "r²SCAN+U", "program": "dft", "energy_above_hull_meV_per_atom": 0, "magnetic_order": "antiferromagnetic"}, "notes_on_the_results": {"notes": ["The direction of the lowest principal value lies 30° from b.", "The conductivity would be 20% higher without four-phonon scattering, and unchanged in the relaxation-time approximation.", "Our own correction for the longest sound waves, which phono3py's mesh samples poorly, gives 7% of the conductivity.", "Tunnelling isn't calculated again for the mean values without four-phonon scattering, with one isotope of each element and in grains, but is held at 0.70 W/(m K).", "By the fitted force constants, the lowest optical mode at Γ is 86 cm⁻¹, with 48% of its kinetic energy on O (18% on O1 and 11% on O2), 31% on Ca and 14% on P; and the lowest mode of the waves that double the cell, at q = (0, 1/2, 1/2), is 54 cm⁻¹, with 43% of its kinetic energy on O (18% on O1), 23% on Ca, 17% on Mn and 17% on P (13% on P1).", "At 600 K its phonons are strongly damped. Heat then also shifts their frequencies, which is left out, and can change the value by a third or more.", "A separate calculation of its harmonic spectrum, by frozen waves, found no imaginary mode at its own wavevectors."]}, "run_times": {"this_property": ["Drawing of randomly displaced supercells: 7 s on 4 vCPUs (Intel Xeon).", "r²SCAN+U single point, 74 runs (spin-polarised): from 23 s (132 atoms, 2 k-points) to 2.1 min (220 atoms, 4 k-points) on 16 vCPUs (AMD EPYC), summing to 59 min.", "PBEsol+U single point, 2 runs (44 atoms, spin-polarised): 11 s (18 k-points) and 33 s (90 k-points) on 16 vCPUs (AMD EPYC).", "PBEsol+U relaxation (44 atoms, 18 k-points, spin-polarised, 8 steps): 58 s on 16 vCPUs (Intel Xeon).", "PBEsol+U single point with band energies, 3 runs (44 atoms, 90 k-points, spin-polarised): from 30 s (bands at 15 k-points) to 58 s (bands at 30 k-points) on 16 vCPUs (AMD EPYC), summing to 2.3 min.", "PBEsol+U DFPT permittivity and Born charges with their ground state (44 atoms, 18 k-points, spin-polarised): 6.7 min on 16 vCPUs (AMD EPYC).", "phono3py and FourPhonon, phonon Boltzmann transport with three-phonon scattering and randomly sampled four-phonon processes, after a fit of force constants to given forces (22 atoms, 343 three-phonon q-points): 17 min on 16 vCPUs (AMD EPYC).", "Together these used 23 vCPU-hours."]}}